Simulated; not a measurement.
{"formula": "Ag2Zn3Ga3", "space_group": "C2/m", "property": "plasma frequency and Fermi velocity", "method": {"name": "r²SCAN", "program": "The DFT code and BoltzTraP2 26.3.1", "known_error": "In our tests on 28 metals, its plasma frequencies missed the measured ones by 13% in the median and were mostly too high, most of all in the magnets Fe and FeSn, at 1.7 and 2.6 times the measured."}, "notes": ["BoltzTraP2 interpolated the bands from 10913 irreducible k-points. The sums over the Fermi surface are at 300 K, without spin–orbit coupling. The plasma frequency is Drude's, unscreened. All electrons are taken to have one mean free path λ, which isn't calculated. Correlations that make electrons heavier are left out."], "values": {"plasma_frequency_eV": 6.84, "rms_fermi_velocity_1e5_m_per_s": 10.9, "resistivity_times_mean_free_path_1e-16_ohm_m2": 12.2, "lowest_plasma_frequency_eV": 5.41, "highest_plasma_frequency_eV": 7.95, "resistivity_times_mean_free_path_along_best_axis_1e-16_ohm_m2": 9.56, "resistivity_times_mean_free_path_along_worst_axis_1e-16_ohm_m2": 18.1}, "structure": {"cell": {"a": 11.684, "b": 4.741, "c": 5.309, "beta": 116.03}, "sites": [["Ag", "4i", 0.2482, 0, 0.1958], ["Zn", "2a", 0, 0, 0], ["Zn", "4i", 0.1217, 0, 0.5868], ["Ga", "2d", 0, 0.5, 0.5], ["Ga", "4i", 0.3752, 0, 0.8385]], "relaxed_in": "r²SCAN", "starting_structure": "a calculated one from the Alexandria database"}, "ground_state": {"method": "r²SCAN", "program": "dft", "energy_above_hull_meV_per_atom": 92, "magnetic_order": "none"}, "notes_on_the_results": {"notes": ["The plasma frequency is 7.95 eV at 5° from c, 6.92 along b and 5.41 at 5° from the normal to the bc plane, with a root mean square of 6.84. On their own k-mesh, these sums have 0.25 states per eV and atom at the Fermi level.", "The resistivity times λ is 9.56 × 10⁻¹⁶ Ω m² at 6° from c, 11.6 along b and 18.1 at 6° from the normal to the bc plane, with a harmonic mean of 12.2."]}, "run_times": {"this_property": ["r²SCAN single point with band energies, 19 runs (8 atoms, 360 k-points): from 6 s (bands at 172 k-points) to 26 s (bands at 320 k-points) on 16 vCPUs, summing to 5.1 min.", "BoltzTraP2, band interpolation and Boltzmann transport, 3 runs (8 atoms): from 9 s (6 bands, 172 irreducible k-points) to 17 s (7 bands, 1,145 irreducible k-points) on 4 vCPUs (AMD EPYC), summing to 40 s.", "BoltzTraP2, band interpolation and Boltzmann transport, 2 runs (8 atoms, 7 bands): 60 s (3,736 irreducible k-points) and 7.1 min (10,913 irreducible k-points) on 32 vCPUs (AMD EPYC).", "Together these used 5.7 vCPU-hours."]}}